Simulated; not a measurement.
{"formula": "Ca3Zr2SnN6", "space_group": "C2/m", "property": "large polarons", "method": {"name": "r²SCAN, by Fröhlich's model and Feynman's solution of it, from the band masses, the Born charges and the vibrations at Γ", "program": "dft", "known_error": "In our tests on six simple semiconductors and halides, the electrons' coupling lay within 20% of the value that follows from measurements in five (listed by Devreese, arXiv:cond-mat/0004497) and was half of it in CuCl (whose measured phonon we took from memory), and holes, edges of d or f bands and compounds of Pb, Bi or Po weren't tested."}, "notes": ["Spin–orbit coupling is left out. Where an edge is made of the levels of Sn, other than s levels, it can change that carrier's mass severalfold, and the other values change with the mass.", "Masses are in electron masses, at the polar phonons' energy from each band edge, and α is the Fröhlich coupling. The model leaves out short-range forces, which can trap a carrier whatever its α.", "Here k is in the reciprocal vectors of the cell that is given.", "The remaining notes are on the crystal's structure and ground state.", "The gap in r²SCAN is typically 20 to 30% too narrow, by our tests."], "caution": "Some of these results are doubtful; see the notes after them.", "structure": {"cell": {"a": 5.729, "b": 9.921, "c": 5.914, "beta": 108.83}, "sites": [["Ca", "2a", 0, 0, 0], ["Ca", "4g", 0, 0.3338, 0], ["Zr", "4h", 0, 0.1669, 0.5], ["Sn", "2d", 0, 0.5, 0.5], ["N", "4i", 0.235, 0, 0.7184], ["N", "8j", 0.2413, 0.3311, 0.7174]], "relaxed_in": "r²SCAN", "starting_structure": "a calculated one from the Alexandria database"}, "values": {"electron_frohlich_coupling": 1.07, "electron_polaron_binding_meV": 77, "electron_polaron_mass_m_e": 0.57, "hole_frohlich_coupling": 1.35, "hole_polaron_binding_meV": 97, "hole_polaron_mass_m_e": 1.2, "mean_longitudinal_polar_phonon_meV": 71}, "ground_state": {"method": "r²SCAN", "program": "dft", "energy_above_hull_meV_per_atom": 48, "magnetic_order": "none"}, "notes_on_the_results": {"notes": ["ε∞ is 7.81 and ε₀ is 47.6, and 1/ε∞ − 1/ε₀, as a mean over directions, is 0.107. The longitudinal polar modes that screen most lie at about 76 meV.", "Electrons, at the zone-boundary point k = (0, 1, 0): the conductivity mass is 0.45, and α uses ⟨√m⟩² = 0.51. Summed over the polar modes, α is 1.07, and with a mean phonon of 71 meV the length √(ħ/2mω) is 10.2 Å. The polaron is bound by 76.7 meV, and its mass is 0.57. With the band's anisotropy, the coupling adds to the polaron's mass, to first order, as α = 1.29 would in a round band. By direction and band, the masses run from about 0.25 to 2.3 or more, so one mass stands for them only roughly. Another valley at the zone-boundary point k = (0.5, 0.5, −0.5), 0.06 eV further from the gap, is left out.", "Holes, at Γ: the conductivity mass is 0.96, and α uses ⟨√m⟩² = 0.81, over 2 bands. Summed over the polar modes, α is 1.35, and with a mean phonon of 71 meV the length √(ħ/2mω) is 8.1 Å. The polaron is bound by 97.3 meV, and its mass is 1.2. By direction and band, the masses run from about 0.23 to 1.5 or more, so one mass stands for them only roughly.", "Each band within 0.12 eV of an edge is calculated out to 0.4 Å⁻¹ from it, and interpolated smoothly between the calculated directions. The conductivity mass is from the carriers' mean squared speed in those bands, by Boltzmann's weights. Their kT is set to two fifths of the phonons' energy, so that a parabolic band's current would be carried at that energy.", "For the coupling and the range of masses, a band is taken as a parabola in each direction, which understates α and the polaron's mass where it flattens further out. Where it doesn't reach the phonons' energy, the parabola is fitted where it comes nearest to that, and is rough. In the coupling, a split-off band counts by its Boltzmann factor at 300 K, or is left out if it's over 0.04 eV away and flat in some direction. A polaron's mass is the conductivity mass times the factor that Feynman's whole solution gives for the ellipsoid that best fits its band.", "With so narrow a calculated gap, ε∞ and a light band's mass can be far off, and the polarons' values with them."]}, "run_times": {"this_property": ["r²SCAN DFPT Γ-point phonons, permittivity and Born charges with their ground state (12 atoms, 100 k-points, further k-points of its own for the field's response): 64 s on 16 vCPUs (Intel Xeon).", "r²SCAN single point with band energies, 2 runs (12 atoms, 63 k-points, bands at 105 k-points): 9 to 15 s each on 16 vCPUs (Intel Xeon).", "r²SCAN single point with band energies, 3 runs (12 atoms, 63 k-points, bands at 25 k-points): 13 to 24 s each on 4 vCPUs (Intel Xeon), summing to 53 s.", "Together these used 27 vCPU-minutes."]}}